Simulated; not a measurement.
{"formula": "Ba2IrN", "space_group": "I-42d", "property": "Bader charges", "method": {"name": "r²SCAN+rVV10, with Bader's analysis of the density", "program": "our DFT code", "known_error": "In our tests on over 100 crystals, our DFT code's and VASP's mean charges of an element differed by 0.01 e in the median, and by about 0.3 e at most, in perchlorates, where our DFT code's match a calculation with all the electrons."}, "notes": ["A Bader charge is not an oxidation state: in a salt it's usually smaller, and in an alloy it also counts how the atoms share the space.", "Our own script averages the atoms' charges, and gives any maximum of the density on a bond between two like atoms of a non-metal or metalloid to those atoms.", "Electrons between the atoms, as in an electride, count as an atom's unless the density has a maximum there.", "The values leave out spin–orbit coupling."], "structure": {"cell": {"a": 11.274, "c": 3.782}, "sites": [["Ba", "8d", 0.4592, 0.25, 0.125], ["Ir", "4a", 0, 0, 0], ["N", "4b", 0, 0, 0.5]], "relaxed_in": "r²SCAN+rVV10", "starting_structure": "a calculated one from the Open Quantum Materials Database"}, "values": {"mean_charges_e": {"Ba": 0.94, "Ir": -0.59, "N": -1.29}, "mean_basin_volumes_Å3": {"Ba": 37.1, "Ir": 33.3, "N": 12.7}}, "ground_state": {"method": "r²SCAN+rVV10", "program": "our DFT code", "energy_above_hull_meV_per_atom": 29, "magnetic_order": "none"}, "notes_on_the_results": {"notes": ["The remaining notes are on the crystal's structure and ground state.", "The crystal lies 29 meV per atom above another structure of this formula, one from Alexandria in space group P4/mmm."]}, "run_times": {"this_property": ["Our DFT code, r²SCAN+rVV10 single point with Bader charges (8 atoms, 375 k-points): 42 s on 4 vCPUs (Intel Xeon)."]}}